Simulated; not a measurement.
{"formula": "K2SbCl3F2", "space_group": "P2_12_12_1", "property": "spin–orbit splittings at the band edges", "method": {"name": "r²SCAN with spin–orbit coupling", "program": "dft", "known_error": "In our tests on 11 semiconductors with no atom heavier than tellurium, r²SCAN's split-off energies were typically 5% under the measured ones (in Carrier and Wei, arXiv:cond-mat/0403409), while its gaps are usually too narrow, and its spin splittings have had only one test against measurement (Sakano et al., arXiv:1205.3005)."}, "notes": ["The bands, and so the gap, were made self-consistent with spin–orbit coupling, with no atom moved.", "Coordinates of k are in the reciprocal axes of the conventional cell.", "The remaining notes are on the crystal's structure and ground state.", "The gap of a halide in r²SCAN is typically 25 to 35% too narrow, by our tests.", "With spin–orbit coupling a gap in r²SCAN is usually too narrow, so it needn't be nearer the real one than the gap without."], "caution": "The crystal's structure or ground state is in some doubt; see the notes after the results.", "values": {"r²SCAN_gap_without_the_coupling_eV": 4.57, "r²SCAN_gap_with_the_coupling_eV": 4.43, "valence_top_at": "near k = (0.33, 0, 0)", "conduction_bottom_at": "near k = (0, 0.42, 0)", "valence_spin_splitting_meV": 10, "conduction_spin_splitting_meV": 31, "conduction_spin_splitting_coefficient_α_eV_Å": 0.24}, "measured": ["Measured on K2SbF2Cl3 (phase not stated): optical gap 4.01 eV."], "structure": {"cell": {"a": 7.724, "b": 8.11, "c": 12.778}, "sites": [["K", "4a", 0.0129, 0.1485, 0.3484], ["K", "4a", 0.0435, 0.0293, 0.7082], ["Sb", "4a", 0.1137, 0.1158, 0.0247], ["Cl", "4a", 0.0791, 0.8318, 0.9227], ["Cl", "4a", 0.2342, 0.3325, 0.1546], ["Cl", "4a", 0.2482, 0.2839, 0.8474], ["F", "4a", 0.1103, 0.9714, 0.1531], ["F", "4a", 0.1424, 0.9543, 0.5183]], "relaxed_in": "r²SCAN", "starting_structure": "a measured one from the Crystallography Open Database"}, "ground_state": {"method": "r²SCAN", "program": "dft", "energy_above_hull_meV_per_atom": 0, "magnetic_order": "none"}, "notes_on_the_results": {"notes": ["Without the coupling, neither edge is a threefold level that lies clear of the other bands, so no split-off energy is given.", "Spins at the valence edge: the band's two branches lie 10 meV apart. The edge lies 0.136 Å⁻¹ from the zone-boundary point k = (0.5, 0, 0), where time reversal makes them meet, and 17 meV higher than the band there. That is more than the splitting, so the edge has been moved by something else, and no linear coefficient describes it. Close to that point the band's branches part by 2αk, with α of 0.21 eV Å along [1 0 0] and next to nothing across it, which doesn't count as the edge's.", "Spins at the conduction edge: the band's two branches lie 31 meV apart. The edge lies 0.065 Å⁻¹ from the zone-boundary point k = (0, 0.5, 0), where time reversal makes them meet, and 8.2 meV lower than the band there. Near that point they part by 2αk, with a linear coefficient α of 0.24 eV Å along [0 1 0] and next to nothing across it. The spins keep mostly to one axis, along [0 1 0]. Their component along it makes up 100% of their squared length, with each direction of k weighted by its splitting squared. Rashba's pattern makes up 0% of the spins' squared length, with the same weights.", "The remaining notes are on the crystal's structure and ground state.", "The ground state's band edges weren't searched for again with spin–orbit coupling, so its gap with that may be too wide."]}, "run_times": {"this_property": ["r²SCAN+SOC single point with band energies (32 atoms, 18 k-points, with a search for the band edges over many further k-points): 3.7 min on 16 vCPUs (AMD EPYC)."]}}